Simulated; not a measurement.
{"molecule": "SnMe(NH2)3", "what": "The cross section and rate for the ionisation of triamido(methyl)tin by electrons, with its polarisability, in the gas", "formula": "CH9N3Sn", "ligands": {"Me": "methyl", "NH2": "amido"}, "about": "Each species is calculated as one molecule in vacuum, in its lowest form found. Molecules are chosen to fill series, and some have never been made.", "series": ["The ions of MMe(NH2)3, in the gas", "The ions of Sn(NH2)3X, in the gas", "The ions of SnMeX3, in the gas", "The ions of SnMe₄₋ₙ(NH2)ₙ, in the gas", "The ions of SnMe(NH2)ₙ, in the gas"], "method": {"structure": "The lowest form found of the neutral, a singlet, from starts that the learned potential OrbMol-v2 proposed. It was relaxed in ωB97X-D3(BJ), in PySCF.", "cross_section": "The binary-encounter-Bethe (BEB) model of Kim and Rudd (Phys. Rev. A 50, 3954), a formula with no fitted constant, on the binding and kinetic energies of Hartree–Fock orbitals from PySCF 2.15.1. Those are in def2-TZVP. The level with the largest share (98%) of the orbital that ωB97X-D3(BJ)'s ion lacks is moved to ωB97M-V's vertical ionisation energy, as is any that lies above that, and the others keep Hartree–Fock's energies, which are often too deep. The rates depend strongly on those levels, so they're rougher than the peak. It's the total over all the ions that a collision gives, but leaves out excitation followed by autoionisation. Orbitals of like energies are listed together. Atoms beyond Ne have that basis uncontracted, and SBKJC core potentials, after Huo and Kim (Chem. Phys. Lett. 319, 576). Ionisation from those cores is left out.", "on_G₀W₀'s_levels": "The same sum, on ωB97X-D3(BJ)'s orbitals in that basis, with their binding energies from PySCF's G₀W₀ (density-fitted, by analytic continuation), and with no level moved. Each estimates a band of the photoelectron spectrum, without spin–orbit coupling, though beyond about 20 eV a real band often breaks up into satellites. Levels that DFT puts deeper than 40 eV only keep DFT's energies, and are marked so. A level's make-up is Löwdin's, in the free atoms' orbitals.", "dipole_and_polarisability": "ωB97M-V without its VV10 term, in PySCF, with all electrons in x2c-TZVPPall and diffuse functions. The polarisability is the electronic part alone, from the dipole in small static fields."}, "checks_against_measurements": ["On 13 measured peak cross sections of main-group molecules (etchants, CO2 and halides of Si, Ga, Ge and Sn), BEB on Hartree–Fock's levels is off by a mean of 1.54 Å² (20.6%), and it misses the limits that were set beforehand (20% in values, 50% in their differences, and 85% of those with the right sign). Its mean signed error is -9.8%, and its largest is 3.71 Å². Its differences between related molecules are 38% off, and 10 of the 11 that are clearly not zero have the right sign. On those 13, BEB on G₀W₀'s levels is off by 22.7%, and misses the limits too. On 7 more (alcohols, oxides of nitrogen and C2H2), which are too few to judge, the two are off by 12.5% and 20.6%, or 16.1% and 19.5% with a rough value for SiMe4.", "The rates, and the cross sections away from the peak, aren't checked.", "On 240 measured photoelectron bands up to 20 eV, of 50 small closed-shell molecules with no metal (matched in order), G₀W₀ is off by a mean of 0.24 eV (1.6%) and at most 1.0 eV, which passes the limit of 3% that was set beforehand. On 58 measured first bands of closed shells, many with heavy atoms, G₀W₀ is off by a mean of 0.15 eV (1.3%) and at most 0.5 eV, which passes the limit of 3% that was set beforehand. Radicals' aren't checked.", "On 16 measured polarisabilities (of hydrides, halides, three metallocenes and OsO4), ωB97M-V is off by a mean of 0.31 Å³ (3.6%), which passes the limit of 6% that was set beforehand, as do its trends. It had no case like this one, so this counts as unchecked."], "vertical_ionisation_energy_eV": {"ωB97M-V": 8.97, "PBE0-D3(BJ)": 8.58, "r²SCAN-D4": 8.27, "B2GP-PLYP-D3(BJ)": 8.85, "CCSD(T)": 8.96}, "Hartree–Fock_orbitals_[binding_eV,kinetic_eV,electrons]": [[10.1, 41.5, 2, "moved to the ionisation energy"], [10.3, 37.8, 2], [11.4, 38.3, 2], [12.0, 30.3, 2], [13.3, 37.5, 2], [14.0, 36.2, 2], [15.2, 25.7, 4], [17.0, 34.2, 6], [17.6, 25.8, 2], [25.4, 32.1, 2], [29.6, 49.1, 4], [30.2, 46.0, 2], [305.3, 435.9, 2], [422.4, 601.9, 6]], "BEB_cross_section_Å²": {"10 eV": 0.149, "12 eV": 0.68, "15 eV": 2.08, "20 eV": 5.16, "30 eV": 9.66, "50 eV": 13.4, "70 eV": 14.2, "100 eV": 13.9, "200 eV": 11.0, "500 eV": 6.42, "1000 eV": 3.88}, "its_peak": {"eV": 74, "Å²": 14.3}, "BEB_rate_coefficient_for_Maxwellian_electrons_m³_per_s": {"kT = 2 eV": {"value": 3.8e-16, "with_the_methods'_highest_and_lowest_ionisation_energies": [3.8e-16, 5e-16]}, "kT = 3 eV": {"value": 3e-15, "with_the_methods'_highest_and_lowest_ionisation_energies": [3e-15, 3.5e-15]}, "kT = 5 eV": {"value": 1.9e-14, "with_the_methods'_highest_and_lowest_ionisation_energies": [1.9e-14, 2.1e-14]}, "kT = 10 eV": {"value": 9.8e-14, "with_the_methods'_highest_and_lowest_ionisation_energies": [9.8e-14, 1e-13]}}, "on_G₀W₀'s_levels": {"G₀W₀_levels_[binding_eV,kinetic_eV,electrons,make-up]": [[9.2, 42.8, 2, "98% N 2p"], [9.5, 40.0, 2, "83% N 2p"], [10.3, 39.3, 2, "83% N 2p"], [11.3, 30.7, 2, "37% C 2p, 36% N 2p"], [12.4, 38.1, 2, "66% N 2p"], [13.0, 37.2, 2, "65% N 2p"], [14.4, 26.2, 4, "54% C 2p, 35% H 1s"], [16.0, 34.9, 6, "64% N 2p, 32% H 1s"], [16.4, 25.2, 2, "52% N 2p, 27% Sn 5s"], [22.4, 32.9, 2, "51% C 2s, 38% H 1s"], [25.9, 48.7, 6, "61% N 2s, 28% H 1s"], [279.4, 435.5, 2, "99% C 1s", "DFT's"], [391.1, 601.5, 6, "100% N 1s", "DFT's"]], "BEB_cross_section_Å²": {"10 eV": 0.177, "12 eV": 0.979, "15 eV": 2.72, "20 eV": 6.28, "30 eV": 11.2, "50 eV": 15.1, "70 eV": 15.9, "100 eV": 15.3, "200 eV": 12.0, "500 eV": 6.99, "1000 eV": 4.21}, "its_peak": {"eV": 72, "Å²": 15.9}, "BEB_rate_coefficient_for_Maxwellian_electrons_m³_per_s": {"kT = 2 eV": 5e-16, "kT = 3 eV": 3.8e-15, "kT = 5 eV": 2.3e-14, "kT = 10 eV": 1.1e-13}, "agreement": "Its first level, at 9.17 eV, is 2% above ωB97M-V's vertical ionisation energy. Its peak is 11% above that on Hartree–Fock's levels, and its rate at kT = 3 eV is 27% above theirs."}, "in_ωB97M-V": {"dipole_moment_D": 1.3, "mean_polarisability_Å³": 11.9}, "atoms_in_ωB97X-D3(BJ)_Å": "Sn 0.000 0.000 0.000; C 1.119 0.831 -1.598; H 0.953 0.251 -2.517; H 2.193 0.816 -1.362; H 0.813 1.873 -1.771; N -2.005 -0.116 -0.123; H -2.489 0.771 -0.169; H -2.361 -0.721 -0.851; N 0.234 1.205 1.607; H 1.186 1.455 1.842; H -0.229 0.887 2.449; N 0.506 -1.952 0.157; H 0.056 -2.448 0.915; H 1.497 -2.153 0.188", "run_times": ["ωB97X-D3(BJ) relaxations of a neutral species, with its vibrations, and its single points in four functionals and with spin–orbit coupling, and its ions at that structure, its Hartree–Fock orbitals and its dipole in small fields, in PySCF (14 atoms): 473 s on 8 vCPUs (AMD EPYC).", "ωB97X-D3(BJ) single points of a neutral and its cation, with the neutral's Hartree–Fock orbitals and G0W0 levels, in PySCF (14 atoms): 58 s on 4 vCPUs (Intel Xeon)."]}